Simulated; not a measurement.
{"what": "Modifying a surface, as before an etch: added H, on bare Si₀.₅Ge₀.₅(100), with buckled dimers (p(2×2))", "coverage": "4 H atoms in the cell, which is 3.3 per nm², or 1/2 for each (1×1) cell of the unreconstructed face", "series": "The coverage changes, through 2, 4, 6, 8, 10, 12 and 16 in the cell.", "method": "Plane-wave PAW DFT in our DFT code, with a smooth cutoff centred on 570 eV, a Γ-centred 3×3 mesh, a dipole correction, and Gaussian smearing of 0.02 eV, extrapolated to zero. Slabs and gases were relaxed in r²SCAN+rVV10. RPBE, rev-vdW-DF2 and HSE06 are single points on the r²SCAN+rVV10 structures and lattice, and of those only rev-vdW-DF2 has dispersion. The cell keeps the untreated lattice, so a modified layer can be strained. Energies have no zero-point, thermal or spin–orbit terms, and none is a barrier. Each slab's energy had a search for lower electronic states, spin-polarised ones included (a lighter one in HSE06). Each gas is the lowest of a few shapes, in each functional's own lowest spin, which needn't be the measured ground state.", "starting_surface": "Ge₂₈H₁₆Si₂₈, over 122.5 Å². The slab was cut from the bulk crystal, with 7 atomic layers and an H-capped back. The lowest 2 layers and their H are held. The alloy is one random arrangement, with each layer half Ge and every dimer Si–Ge, whereas Ge gathers at a real face.", "search": "Basin hopping with short anneals, on the learned potentials PET-MAD-XS and PET-MAD-S (1.6), which have no spin, tried 4,012 structures, with the added atoms on the surface, in its bonds and beneath it. The surface's own atoms could move, but none was added or lost. A structure didn't count if a molecule had come off (but for a hydride that hydrogen bonds hold), if two like added atoms had bonded, if one lay among the held atoms, or if it stood over 6 Å above the starting top. Nor did a plain overlayer beneath which Si and Ge had changed places, though in r²SCAN+rVV10 two such exchanges together lowered the bare face's mean reaction energies with H, F, Cl and Br by 1 to 14% (0.06 to 0.77 eV a cell). DFT calculated 16 of them and relaxed 14, with PET-MAD-S choosing the optimiser's steps. The lowest in this cell needn't be the real surface's form, nor one that it can reach.", "known_errors": "This kind's check against measurements passed for structures, and missed for energies and levels. In r²SCAN+rVV10, 25 bond lengths of adatoms on metals, Si and Ge were off by a mean 1.3% (0.03 Å), and the commonest site was right in all 30 layers, though for I on Ni(100) the lowest structure was a rebuilt one, and not the measured overlayer. It overbound H, O, Cl and I on metals by a mean 12% of the bond to the free atom (0.41 eV in 14 cases, against a mark of 8%), and by 28% in the four with a halogen. On those 14, rev-vdW-DF2 erred by 12% and RPBE by 5%. They take the lowest calculated coverage, which can be below the measured one. In r²SCAN+rVV10, eight changes of a work function, ionisation energy or electron affinity were off by a mean 38% (0.51 eV, against a mark of 25%), and 11 of 12 measured signs were right. The largest error was 87% (2.6 eV), for O on diamond, where the search found a rebuilt layer that the real surface needn't have. No binding energy was checked on a semiconductor. Against nine measured enthalpies of reactions among main-group gases, the bare electronic energies were off by a mean 2% (0.16 eV) in r²SCAN+rVV10, 8% in RPBE, 5% in rev-vdW-DF2 and 2% in HSE06. Against four of tungsten's fluorides, which also lack spin–orbit coupling, r²SCAN+rVV10 overbound by a mean 7% (0.9 eV). Removal energies haven't been checked against measurements, and aren't etch rates. They can jump by several eV between coverages, with how well the hole heals. Of about 1,600 whose remaining atoms another calculation also reached, a fifth were over 10% lower with the rest in its lowest known form. RPBE's removal energies can be far below the others'. In one test each on Si, TiN and HfO₂, relaxing the slabs in RPBE at its own volume raised them by 1, 5 and 19% (up to 0.65 eV), which closed under a fifth of that difference. A second search, twice as hard and from another seed, ended over 0.05 eV a cell above or below the first in 3 of 78 plain overlayers, and in 33 of 76 rebuilt layers. Those 33 differed by a median 3% of the mean reaction energy (0.04 eV), and four by over 10%. On the same structures and one k-point, VASP differed from our DFT code by a mean 0.7% in both 173 reaction energies (0.01 eV) and 100 removal energies (0.03 eV).", "lowest_structure_in_r²SCAN+rVV10": "The added atoms lie on the surface, and break none of its back bonds.", "reaction_energies_eV (negative is downhill)": [{"reaction": "1/2 H₂(g) → H(surface)", "mean_from_the_starting_surface": {"r²SCAN+rVV10": -0.83, "RPBE": -0.58, "rev-vdW-DF2": -0.64, "HSE06": -0.82}, "methods_on_its_sign": "they agree", "mean_from_2_to_4_in_the_cell": {"r²SCAN+rVV10": -0.85, "RPBE": -0.61, "rev-vdW-DF2": -0.68, "HSE06": -0.85}}, {"reaction": "H(g) → H(surface)", "mean_from_the_starting_surface": {"r²SCAN+rVV10": -3.16, "RPBE": -2.86, "rev-vdW-DF2": -3.07, "HSE06": -3.09}, "methods_on_its_sign": "they agree"}], "taking_off_an_atom": {"about": "The energy to take one atom of the surface into the gas, alone or with ligands from within 5 Å. PET-MAD-S ranked up to 12 unlike atoms that have enough within that reach, mostly with only their own and the nearest others, and DFT relaxed what the easiest of those left behind. That had no further search, so each value is an upper bound on its reaction's energy in this cell. A lone atom was taken from a modified site. Bonds and moves are net changes, since a like atom can drop into the hole. Only these products were tried.", "from_this_surface": [{"leaves_as": "SiH(g)", "its_unpaired_electrons_in_r²SCAN+rVV10": 1, "energy_eV": {"r²SCAN+rVV10": 5.86, "RPBE": 4.78, "rev-vdW-DF2": 5.24, "HSE06": 5.68}, "methods_on_the_sign": "they agree", "bonds_cut": {"Si–Si": 1, "Ge–Si": 2, "Ge–H": 1}, "its_ligands": "It had none of its 1 ligand, and took 1 from other atoms.", "atoms_tried": 9, "largest_move_of_the_rest_Å": 0.56}, {"leaves_as": "GeH(g)", "its_unpaired_electrons_in_r²SCAN+rVV10": 1, "energy_eV": {"r²SCAN+rVV10": 5.92, "RPBE": 4.84, "rev-vdW-DF2": 5.37, "HSE06": 5.82}, "methods_on_the_sign": "they agree", "bonds_cut": {"Ge–Si": 2, "Ge–Ge": 1}, "its_ligands": "It had 1 of its 1 ligand already.", "atoms_tried": 8, "largest_move_of_the_rest_Å": 1.07}, {"leaves_as": "SiH₄(g)", "its_unpaired_electrons_in_r²SCAN+rVV10": 0, "energy_eV": {"r²SCAN+rVV10": 4.74, "RPBE": 3.31, "rev-vdW-DF2": 3.82, "HSE06": 4.59}, "methods_on_the_sign": "they agree", "bonds_cut": {"Si–Si": 2, "Ge–Si": 1, "Ge–H": 2, "Si–H": 1}, "its_ligands": "It had 1 of its 4 ligands, and took 3 from other atoms.", "atoms_tried": 1, "largest_move_of_the_rest_Å": 0.69, "with_the_rest_in_its_lowest_known_form": {"about": "Another calculation reached a lower structure of the remaining atoms, by taking SiO off the surface with added O (1 in the cell). Getting there from this one may take several hops, which weren't calculated.", "energy_eV": {"r²SCAN+rVV10": 4.39, "RPBE": 2.86, "rev-vdW-DF2": 3.4, "HSE06": 4.22}}}, {"leaves_as": "GeH₄(g)", "its_unpaired_electrons_in_r²SCAN+rVV10": 0, "energy_eV": {"r²SCAN+rVV10": 5.2, "RPBE": 3.7, "rev-vdW-DF2": 4.29, "HSE06": 5.02}, "methods_on_the_sign": "they agree", "bonds_cut": {"Ge–Ge": 3, "Ge–Si": 1, "Ge–H": 2, "Si–H": 2}, "net_bonds_gained_by_the_rest": {"Ge–Si": 1}, "its_ligands": "It had none of its 4 ligands, and took 4 from other atoms.", "atoms_tried": 1, "largest_move_of_the_rest_Å": 2.79}], "from_the_starting_surface": [{"leaves_as": "Si(g)", "its_unpaired_electrons_in_r²SCAN+rVV10": 2, "energy_eV": {"r²SCAN+rVV10": 5.72, "RPBE": 4.77, "rev-vdW-DF2": 5.21, "HSE06": 5.53}, "methods_on_the_sign": "they agree", "bonds_cut": {"Ge–Si": 3}, "atoms_tried": 8, "largest_move_of_the_rest_Å": 0.72}, {"leaves_as": "Ge(g)", "its_unpaired_electrons_in_r²SCAN+rVV10": 2, "energy_eV": {"r²SCAN+rVV10": 5.24, "RPBE": 4.19, "rev-vdW-DF2": 4.74, "HSE06": 4.98}, "methods_on_the_sign": "they agree", "bonds_cut": {"Ge–Ge": 3, "Ge–Si": 1}, "net_bonds_gained_by_the_rest": {"Ge–Si": 1}, "atoms_tried": 8, "largest_move_of_the_rest_Å": 2.6}]}, "the_modified_layer": {"about": "All in r²SCAN+rVV10, as means over each group. For the surface's own atoms, two numbers are the values before and after the modification. Bonds are judged by distance. A back bond joins two of the starting surface's atoms, other than H and terminal groups, and counts as broken once it's 25% longer or another atom has gone into it. ICOHP (more negative for a stronger covalent bond, and not a bond energy) and the bond order ICOBI come from our DFT code's own, still provisional projection, and compare only between bonds of the same elements. Bader's charges are left out where their basins are in doubt. Löwdin's depend on the projection, and show only trends.", "added_atoms": [{"atoms": "2 H, bonded to 1 Ge", "height_over_those_Å": 1.43, "Bader_charge_e": -0.3, "Löwdin_charge_e": -0.01, "H–Ge": {"length_Å": 1.536, "ICOHP_eV": -6.06, "ICOBI": 0.93}}, {"atoms": "2 H, bonded to 1 Si", "height_over_those_Å": 1.41, "Bader_charge_e": -0.67, "Löwdin_charge_e": -0.04, "H–Si": {"length_Å": 1.493, "ICOHP_eV": -6.09, "ICOBI": 0.94}}], "lowest_and_highest_added_atom_over_the_starting_top_Å": [0.92, 1.02], "mean_distance_to_the_nearest_like_added_atom_Å": {"H": 3.52}, "the_surface's_atoms": [{"atoms": "2 Ge, bonded to 1 H of the added atoms", "rise_Å": -0.37, "Bader_charge_e": [0.0, 0.12], "change_of_Löwdin_charge_e": 0.2, "back_bonds_an_atom": {"before": 3.0, "kept": 3.0}, "kept_back_bonds": {"to": "Ge, Si", "length_Å": [2.477, 2.43], "ICOHP_eV": [-4.79, -5.14], "ICOBI": [0.903, 0.908]}}, {"atoms": "2 Si, bonded to 1 H of the added atoms", "rise_Å": 0.46, "Bader_charge_e": [0.03, 0.85], "change_of_Löwdin_charge_e": -0.07, "back_bonds_an_atom": {"before": 3.0, "kept": 3.0}, "kept_back_bonds": {"to": "Ge, Si", "length_Å": [2.381, 2.4], "ICOHP_eV": [-5.57, -5.29], "ICOBI": [0.985, 0.92]}}], "broken_back_bonds_in_the_cell": 0}, "levels_eV": {"about": "The edges are the highest filled and lowest empty levels on the mesh, from the vacuum over the top face. The whole slab's are often states of its untreated back, so the upper half's take only levels with a third or more of their weight above about the starting slab's middle, and can jump by 1 eV or more as a level crosses that share. They are a thin slab's, which may be surface states, and aren't the bulk's ionisation energy or electron affinity.", "edges": {"r²SCAN+rVV10": {"before": {"whole_slab": [-5.28, -4.82], "upper_half": [-5.28, -4.82]}, "after": {"whole_slab": [-5.14, -4.41], "upper_half": [-5.14, -4.41]}}, "HSE06": {"before": {"whole_slab": [-5.42, -4.61], "upper_half": [-5.42, -4.61]}, "after": {"whole_slab": [-5.3, -4.19], "upper_half": [-5.3, -4.19]}}}, "rise_of_the_vacuum_level_over_the_held_atoms'_potential": {"r²SCAN+rVV10": -0.14, "RPBE": -0.08, "rev-vdW-DF2": -0.08, "HSE06": -0.12}}, "other_structures": {"others_that_r²SCAN+rVV10_relaxed_to_within_0.01_to_0.2_eV_a_cell": 5, "some_with_other_sites_or_bonds (which needn't be the next lowest)": [{"r²SCAN+rVV10_energy_above_this_one_eV_a_cell": 0.11, "added_atoms": "3 H bonded to 1 Si; 1 H bonded to 1 Ge. Broken bonds of the surface's own: 0."}, {"r²SCAN+rVV10_energy_above_this_one_eV_a_cell": 1.13, "added_atoms": "4 H bonded to 1 Si. Broken bonds of the surface's own: 1."}]}, "structure": {"about": "Relaxed in r²SCAN+rVV10, in Cartesian Å, and without its 48 deepest atoms.", "cell": [[11.067, 0.0, 0.0], [0.0, 11.067, 0.0], [0.0, 0.0, 29.0]], "added": ["H 2.68 8.57 12.56", "H 8.36 8.12 12.54", "H 10.88 5.66 12.53", "H 0.16 11.00 12.46"], "others": ["Ge 7.91 3.27 11.54", "Ge 3.10 2.24 11.52", "Si 10.54 6.02 11.12", "Ge 8.81 7.75 11.12", "Ge 2.25 8.91 11.12", "Si 0.50 10.62 11.06", "Si 6.22 4.80 10.68", "Si 4.82 0.73 10.67", "Ge 4.08 4.01 10.05", "Ge 6.96 1.50 10.04", "Ge 1.29 7.00 9.92", "Si 9.78 9.60 9.91", "Ge 9.59 4.19 9.89", "Si 1.50 1.32 9.86", "Si 6.99 6.84 9.82", "Si 4.08 9.76 9.81", "Ge 8.34 11.06 8.65", "Ge 2.73 5.49 8.62", "Si 5.54 8.30 8.61", "Si 0.04 2.76 8.61", "Ge 5.54 2.78 8.41", "Ge 11.05 8.33 8.35", "Si 8.32 5.52 8.35", "Si 2.74 0.02 8.35"]}, "run_times": ["r²SCAN+rVV10 relaxation of the starting surface in our DFT code, with other functionals' single points (72 atoms): 2,432 s on 16 vCPUs (Intel Xeon).", "r²SCAN+rVV10 relaxations of a gas in our DFT code, with other functionals' single points, 8 runs (1 to 5 atoms): 29 to 682 s each on 8 vCPUs (AMD EPYC, Intel Xeon).", "r²SCAN+rVV10 relaxations with the treatment undone, in our DFT code (72 atoms): 304 s on 16 vCPUs (AMD EPYC).", "r²SCAN+rVV10 relaxations of the surfaces that products leave behind, in our DFT code, with other functionals' single points (71 atoms): 6,464 s on 16 vCPUs (AMD EPYC).", "HSE06 single points in our DFT code, from r²SCAN+rVV10's states (71 atoms): 4,249 s on 32 vCPUs (AMD EPYC 9755).", "basin hopping on the learned potentials PET-MAD-XS and PET-MAD-S (1.6), 2 runs (76 atoms): 690 to 980 s each on 16 vCPUs (AMD EPYC, Intel Xeon).", "r²SCAN+rVV10 relaxations of a coverage's candidates in our DFT code, with other functionals' single points (76 atoms): 10,141 s on 16 vCPUs (Intel Xeon Platinum 8488C).", "r²SCAN+rVV10 relaxations of the surfaces that products leave behind, in our DFT code, with other functionals' single points, 2 runs (71 to 74 atoms): 3,210 to 9,096 s each on 32 vCPUs (AMD EPYC, AMD EPYC 9755).", "HSE06 single points in our DFT code, from r²SCAN+rVV10's states, 2 runs (74 to 76 atoms): 43 to 143 s each on one H100."]}